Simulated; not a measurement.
{"formula": "In2TeS4", "space_group": "I4/m", "property": "surface energy and band edges", "of": {"face": "(1 0 0)", "termination": "2 S, with In2Te at 1.30 Å beneath it as cut"}, "method": {"name": "r²SCAN+rVV10 on a slab, with HSE06 for the band edges that are marked so", "program": "dft", "known_error": "In our tests on ten faces, ionisation energies were on average 0.4 eV off in HSE06 and 0.8 in r²SCAN, and up to 1.1 and 1.7 too low (MgO), and seven faces' affinities 0.3 and 0.4 eV off on average, and up to 0.9 and 1.2; the surface energy is untested."}, "notes": ["The band edges are the crystal's own, and leave out the face's states in the gap.", "The cut breaks 4.1 Te–S (2.70 Å) bonds per nm², for the two new faces together.", "The slab is bare and stoichiometric. A learned potential (PET-OMat) chose its cut and starting positions, from which r²SCAN+rVV10 relaxed it, with its middle held. A reconstruction may have been missed.", "The values leave out spin–orbit coupling.", "The remaining notes are on the crystal's structure and ground state.", "The gap in r²SCAN+rVV10 is typically 20 to 30% too narrow, by our tests."], "values": {"surface_energy_J_per_m2": 0.39, "ionisation_energy_eV": 6.45, "electron_affinity_eV": 4.6, "ionisation_energy_hse06_eV": 6.82, "electron_affinity_hse06_eV": 4.43, "gap_at_face_eV": 1.72, "filled_surface_states_above_valence_top_eV": 0.13, "tensile_surface_stress_averaged_over_directions_N_per_m": 0.0, "outer_atoms_move_out_from_slab_middle_A": {"S": {"least": -0.12, "greatest": 0.09}}}, "structure": {"cell": {"a": 7.276, "c": 6.757}, "sites": [["In", "4d", 0, 0.5, 0.25], ["Te", "2a", 0, 0, 0], ["S", "8h", 0.1811, 0.3242, 0]], "relaxed_in": "r²SCAN+rVV10", "starting_structure": "a calculated one from the Alexandria database", "slab": {"atoms": 42, "thickness_A": 21.8, "surface_cell": {"a": 6.76, "b": 7.28, "gamma": 90.0}}}, "ground_state": {"method": "r²SCAN+rVV10", "program": "dft", "energy_above_hull_meV_per_atom": 48, "magnetic_order": "none"}, "run_times": {"this_property": ["The learned potential PET-OMat, first guess at the structure, which DFT may not use (7 atoms): 12 s on 4 vCPUs (AMD EPYC).", "The learned potential PET-OMat, screening and relaxations of candidate slabs, 3 runs (at most 128 atoms): from 47 s (1 face) to 3.9 min (13 faces) on 16 vCPUs, summing to 5.6 min.", "r²SCAN+rVV10 relaxation in a fixed cell, 6 runs (cell with vacuum): from 15 s (21 atoms, 9 k-points, 7 steps) to 53 s (42 atoms, 6 k-points, 6 steps) on 16 vCPUs (AMD EPYC), summing to 3.6 min.", "r²SCAN+rVV10 single point, 7 runs (cell with vacuum): from 11 s (28 atoms, 9 k-points) to 22 s (35 atoms, 16 k-points) on 16 vCPUs (AMD EPYC), summing to 1.9 min.", "r²SCAN+rVV10 single point, 5 runs: from 6 s (7 atoms, 63 k-points) to 14 s (28 atoms, 4 k-points, cell with vacuum) on 4 vCPUs (AMD EPYC), summing to 41 s.", "r²SCAN+rVV10 single point with band energies, 3 runs (cell with vacuum): from 32 s (42 atoms, 9 k-points, bands at 16 k-points) to 47 s (56 atoms, 6 k-points, bands at 14 k-points) on 16 vCPUs (AMD EPYC), summing to 1.9 min.", "r²SCAN+rVV10 single point with band energies, 2 runs (7 atoms, bands at 1 k-point): 4 s (4×4×4 k-mesh) and 4 s (45 k-points) on 4 vCPUs (AMD EPYC).", "HSE06 single point with band energies (7 atoms, 4×4×4 k-mesh, bands at 6 k-points): 15 s on 16 vCPUs (AMD EPYC).", "HSE06 single point, 3 runs (4 k-points, cell with vacuum): from 4.1 min (21 atoms) to 21 min (42 atoms) on 16 vCPUs (AMD EPYC), summing to 29 min.", "Together these used 11 vCPU-hours.", "These runs were for 3 cuts of its faces together."]}}